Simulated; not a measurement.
{"formula": "As2O3", "space_group": "P2_1/c", "property": "electric field gradients and quadrupole couplings", "method": {"name": "r²SCAN+rVV10", "program": "dft", "known_error": "In our tests on 74 crystals, 83 quadrupole couplings of various elements lay typically 10% from the measured ones, and within 25% four times in five, though small ones can be far off."}, "notes": ["The gradients are for atoms at rest. Vzz is the tensor's principal value of largest size. A coupling is the size of eQVzz/h, for the isotope's tabulated quadrupole moment Q (Stone, IAEA, INDC(NDS)-0833, 2021). A site's number counts its element's sites in the structure's order.", "The remaining notes are on the crystal's structure and ground state.", "A crystal with this formula and space group has been made, but this one began from another, predicted structure, and needn't have the same arrangement of atoms.", "The gap in r²SCAN+rVV10 is typically 20 to 30% too narrow, by our tests."], "caution": "Some of these results are doubtful; see the notes after them.", "structure": {"cell": {"a": 7.062, "b": 5.447, "c": 8.791, "beta": 116.1}, "sites": [["As", "4e", 0.0701, 0.2035, 0.1014], ["As", "4e", 0.431, 0.7097, 0.0447], ["O", "4e", 0.0677, 0.086, 0.9057], ["O", "4e", 0.1667, 0.6099, 0.9878], ["O", "4e", 0.4543, 0.5836, 0.8594]], "relaxed_in": "r²SCAN+rVV10", "starting_structure": "a calculated one from the Alexandria database"}, "values": {"sites": {"As1": {"Vzz_1e21_V_per_m2": -30.2, "asymmetry": 0.23, "Vzz_axis": "at 65° to its shortest bond (to O)", "isotope": "75As", "quadrupole_coupling_size_MHz": 227, "highest_NQR_line_MHz": 115}, "As2": {"Vzz_1e21_V_per_m2": -28.9, "asymmetry": 0.34, "Vzz_axis": "at 59° to its shortest bond (to O)", "isotope": "75As", "quadrupole_coupling_size_MHz": 217, "highest_NQR_line_MHz": 111}, "O1": {"Vzz_1e21_V_per_m2": 9.53, "asymmetry": 0.93, "isotope": "17O", "quadrupole_coupling_size_MHz": 5.9, "highest_NQR_line_MHz": 1.58}, "O2": {"Vzz_1e21_V_per_m2": 11.5, "asymmetry": 0.62, "isotope": "17O", "quadrupole_coupling_size_MHz": 7.11, "highest_NQR_line_MHz": 2.0}, "O3": {"Vzz_1e21_V_per_m2": -10.1, "asymmetry": 0.99, "isotope": "17O", "quadrupole_coupling_size_MHz": 6.24, "highest_NQR_line_MHz": 1.65}}}, "ground_state": {"method": "r²SCAN+rVV10", "program": "dft", "energy_above_hull_meV_per_atom": 102, "magnetic_order": "none"}, "notes_on_the_results": {"notes": ["By Löwdin's projections, As1's p orbital along the axis of Vzz holds 0.95 electrons, and the two across it 0.56 each on average; As2's p orbital along the axis of Vzz holds 0.96 electrons, and the two across it 0.57 each on average. These counts move charge from anions to cations, so they compare only between sites with like neighbours, and to about 0.03 electron. In our tests such counts followed large changes of a gradient, but not always those of about 10%.", "Where the asymmetry is near 1, Vzz's sign and axis say little.", "The remaining notes are on the crystal's structure and ground state.", "The crystal lies 102 meV per atom above another structure of this formula, a measured one (COD 9009693) in space group P2_1/c too, whose strongest bonds, judged by their lengths, form layers."]}, "run_times": {"this_property": ["r²SCAN+rVV10 single point with electric field gradients (20 atoms, 144 k-points): 8 s on 16 vCPUs (AMD EPYC).", "r²SCAN+rVV10 single point (20 atoms, 144 k-points): 13 s on 16 vCPUs (AMD EPYC).", "Together these used 5.6 vCPU-minutes."]}}